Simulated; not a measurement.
{"formula": "Li2Ca2US6", "space_group": "C2/m", "property": "refractive index and optical absorption", "method": {"name": "r²SCAN by independent particles, moved to HSE06's gap, without excitons, local fields, phonons or spin–orbit coupling", "program": "dft", "known_error": "In our tests on 54 crystals with direct gaps over 1.2 eV, it missed the refractive index measured below the gap by 3% on average, while Abbe numbers were about a quarter too high, and absorption near the edge was often only half the measured."}, "notes": ["The onsets share the error of HSE06's gap. In our three tests on gaps that end in an empty f level, HSE06 without spin–orbit coupling lay 0 to 1.1 eV above the measured optical gap.", "Coordinates of k are in the reciprocal axes of the conventional cell.", "The remaining notes are on the crystal's structure and ground state.", "The gap in r²SCAN is typically 20 to 30% too narrow, by our tests.", "With spin–orbit coupling a gap in r²SCAN is usually too narrow, so it needn't be nearer the real one than the gap without."], "caution": "Some of these results are doubtful; see the notes after them.", "values": {"refractive_index_at_long_wavelengths": 2.3, "electronic_permittivity": 5.3, "refractive_index_at_589_nm": 2.5, "refractive_index_at_589_nm_by_polarisation": {"perpendicular to the ab plane": 2.45, "along a": 2.47, "along b": 2.56}, "birefringence_at_long_wavelengths": 0.087, "birefringence_at_589_nm": 0.11, "abbe_number": null, "onset_of_direct_absorption_at_1_per_μm_eV": 2.59, "onset_above_band_gap_eV": 0.23, "onset_of_direct_absorption_at_10_per_μm_eV": 2.94, "direct_absorption_at_589_nm_per_μm": 0, "efficiency_of_an_ideal_solar_cell_0.5_μm_thick_by_direct_absorption_percent": 9.4}, "structure": {"cell": {"a": 6.929, "b": 11.881, "c": 6.439, "beta": 107.15}, "sites": [["Li", "4g", 0, 0.1408, 0], ["Ca", "4h", 0, 0.3343, 0.5], ["U", "2c", 0, 0, 0.5], ["S", "4i", 0.2343, 0, 0.2599], ["S", "8j", 0.2149, 0.1545, 0.7386]], "relaxed_in": "r²SCAN", "starting_structure": "a calculated one from the Alexandria database"}, "ground_state": {"method": "r²SCAN", "program": "dft", "energy_above_hull_meV_per_atom": 64, "magnetic_order": "none"}, "notes_on_the_results": {"notes": ["Every transition is moved up by 1.15 eV, which makes the least direct gap 2.37 eV, as in HSE06. That is also its band gap.", "The transition across r²SCAN's least direct gap, at the zone-boundary point k = (0, 1, 0.5), is weak: its Kane energy 2|p|²/m is 0.01 eV, as a mean over polarisations. No transition at that point up to 3.0 eV higher has a mean Kane energy of 1 eV.", "Some polarisation reaches 1 per μm at 2.46 eV, and at 2.84 eV all of them do, a spread of 0.38 eV. The first polarisation lies at 32° from a and the last at 27° from a, 59° apart. In between, the strongest absorption falls back to 0.75 per μm, at 2.72 eV.", "Up to 9 eV, the mean ε₂, smoothed by 0.1 eV, has peaks of 4.5 at 3.4 eV, 4.2 at 3.9 eV, 5.1 at 5.5 eV and 4.1 at 6.9 eV.", "The mean index rises by 0.2235 from 656 to 486 nm, for an Abbe number of 6.7, which doesn't count, since the crystal absorbs at or near those wavelengths.", "Sunlight (AM1.5G) offers 7.9 mA/cm² above the band gap of 2.37 eV, of which a film 500 nm thick on a mirror, with no reflection at its front, absorbs 5.0. With only the radiative loss of a perfect absorber with that gap, a film's efficiency would be 9.4%.", "With an empty 5f shell, the real absorption can begin far under HSE06's gap. UO₃'s begins about 1 eV under it (Wei et al., Chem. Sci. 16, 6744, 2025), and uranyl salts absorb from 2.5 eV (Skrodzki et al., Sci. Rep. 8, 11629, 2018), though our HSE06 gives UO₂F₂ a gap of 5.0 eV. If p, d or f levels of uranium form a band edge, spin–orbit coupling mixes them, which can brighten a weak or forbidden transition, though not one that parity forbids, and can shrink the spread between polarisations. r²SCAN misplaces the f levels of uranium, so the transitions from or to them are unreliable.", "Spin–orbit coupling, which is left out, narrows the least direct gap by 0.12 eV, and may move the onsets by as much."]}, "run_times": {"this_property": ["HSE06 single point with band energies (11 atoms, 80 k-points, bands at 5 k-points): 4.0 min on 16 vCPUs (Intel Xeon).", "r²SCAN single point with independent-particle optics (11 atoms, 80 k-points, 108 bands, k·p interpolation between the k-points): 76 s on 4 vCPUs (Intel Xeon).", "r²SCAN single point with independent-particle optics (11 atoms, 80 k-points, 1 k-point for the optics, 39 empty bands): 25 s on 4 vCPUs (Intel Xeon).", "Together these used 71 vCPU-minutes."]}}